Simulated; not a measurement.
{"formula": "C18H20MnN4O8", "space_group": "P-1", "property": "phonon spectrum", "method": {"name": "harmonic phonons by finite displacements in r²SCAN+rVV10", "program": "The DFT code for the forces and phonopy 4.13 for the interpolation, with our own scripts for the force constants and sums", "known_error": "In our tests of r²SCAN on magnetic insulators, mostly with a U, the highest optical frequency at Γ, without any longitudinal shift, was typically 1% from the measured one and at worst 35% (17 crystals), and the entropy, which lacks the spins' part, up to 22% too low (4)."}, "notes": ["The force constants are from frozen waves at 8 distinct wavevectors, on a superlattice that is at least 10 Å across.", "The LO–TO splitting is from Born charges and ε∞ found by perturbation theory with PBEsol+U, on the crystal as relaxed in PBEsol+U, with a U of 3.9 eV on Mn, so the longitudinal modes and the highest frequency are less sure than the rest.", "The optical frequencies at Γ are without the shift of the longitudinal modes.", "The sums over the modes are given whether or not the crystal survives to each temperature, and leave out anharmonicity, thermal expansion and the spins' part.", "An instability between the calculated wavevectors could be missed, as could a weak one to a uniform strain.", "The Debye temperature is that of a Debye spectrum with the same mean frequency, and can lie far from the usual one, which rests on the sound waves.", "The dispersion's lines are in the reciprocal axes of the conventional cell, and run from Γ up to the wave that doubles the primitive cell. A point with * is interpolated, which is least sure for the lowest branches, and can make a real mode imaginary. At ζ = 0 the longitudinal modes have their shift for that direction. Only the lowest and the highest modes are listed, and … stands for the rest.", "Wavevectors q are in the reciprocal axes of the conventional cell.", "The remaining notes are on the crystal's structure and ground state.", "Without a U, the gap in r²SCAN+rVV10 of a compound with moments on an open d shell can be several times too narrow.", "r²SCAN+rVV10 can choose the wrong magnetic order, or give one to a crystal that really has none."], "caution": "Some of these results are doubtful; see the notes after them.", "values": {"has_imaginary_modes": null, "highest_frequency_cm-1": 3435, "optical_frequencies_at_gamma_cm-1": [44, 48, 54, 70, 76, 78, 78, 85, 99, 107, 110, 120, 125, 125, 137, 139, 140, 149, 160, 160, 170, 173, 180, 187, 199, 203, 206, 216, 220, 225, 241, 244, 267, 275, 282, 327, 344, 352, 373, 396, 405, 414, 416, 421, 439, 490, 505, 576, 578, 596, 598, 634, 637, 640, 647, 655, 663, 666, 672, 675, 718, 721, 753, 761, 791, 795, 810, 815, 820, 859, 860, 884, 886, 895, 896, 913, 918, 947, 995, 1005, 1030, 1031, 1044, 1051, 1068, 1068, 1101, 1115, 1123, 1161, 1162, 1167, 1200, 1202, 1207, 1226, 1228, 1264, 1293, 1299, 1299, 1327, 1327, 1333, 1334, 1365, 1376, 1381, 1399, 1401, 1402, 1410, 1463, 1472, 1484, 1485, 1501, 1505, 1535, 1536, 1540, 1540, 1591, 1593, 1631, 1635, 1659, 1661, 2210, 2218, 3004, 3015, 3044, 3046, 3051, 3068, 3135, 3135, 3156, 3156, 3165, 3165, 3195, 3196, 3228, 3228, 3306, 3314, 3405, 3407], "highest_longitudinal_frequency_at_gamma_cm-1": 3435, "frequencies_at_zone_boundary_cm-1": {"q = (0, 0, 1/2)": [21, 33, 34, 44, 45, 55, 56, 61, 79, 86, 90, 99, 106, 114, 119, 124, 132, 137, 139, 144, 147, 159, 162, 167, 171, 183, 189, 197, 200, 204, 218, 224, 232, 239, 242, 262, 276, 284, 331, 344, 355, 375, 395, 405, 415, 420, 421, 437, 490, 504, 575, 581, 598, 604, 635, 637, 641, 647, 656, 665, 666, 672, 673, 714, 725, 754, 764, 790, 795, 808, 811, 823, 862, 862, 882, 888, 890, 898, 914, 918, 948, 995, 1005, 1030, 1031, 1044, 1051, 1068, 1068, 1101, 1115, 1123, 1161, 1162, 1168, 1201, 1201, 1207, 1226, 1229, 1264, 1293, 1299, 1299, 1327, 1327, 1334, 1334, 1365, 1379, 1381, 1399, 1402, 1402, 1410, 1464, 1472, 1485, 1485, 1501, 1504, 1533, 1536, 1542, 1544, 1591, 1594, 1625, 1641, 1658, 1666, 2216, 2227, 3004, 3015, 3045, 3046, 3052, 3068, 3135, 3135, 3156, 3156, 3165, 3166, 3196, 3196, 3228, 3228, 3305, 3315, 3407, 3413], "q = (0, 1/2, 1/2)": [28, 28, 43, 49, 52, 57, 59, 74, 74, 80, 88, 92, 105, 109, 116, 120, 128, 134, 140, 146, 149, 157, 166, 168, 170, 173, 184, 198, 205, 211, 212, 233, 237, 246, 252, 262, 270, 282, 332, 345, 349, 372, 395, 406, 414, 421, 422, 436, 489, 506, 577, 578, 598, 600, 636, 638, 642, 647, 662, 665, 665, 672, 673, 717, 722, 749, 769, 793, 794, 809, 815, 819, 858, 864, 882, 884, 895, 897, 914, 918, 948, 995, 1005, 1030, 1031, 1044, 1051, 1067, 1069, 1101, 1115, 1123, 1161, 1162, 1168, 1200, 1202, 1207, 1227, 1229, 1264, 1293, 1299, 1299, 1327, 1327, 1333, 1334, 1365, 1379, 1380, 1399, 1402, 1402, 1410, 1464, 1472, 1484, 1486, 1501, 1504, 1534, 1536, 1541, 1544, 1590, 1594, 1625, 1642, 1657, 1665, 2207, 2224, 3004, 3015, 3044, 3047, 3051, 3068, 3135, 3136, 3156, 3156, 3165, 3166, 3195, 3196, 3228, 3228, 3306, 3314, 3405, 3409], "q = (0, 1/2, 0)": [28, 36, 40, 44, 52, 65, 66, 74, 77, 82, 83, 91, 99, 112, 117, 122, 128, 131, 136, 141, 146, 155, 165, 166, 174, 176, 188, 199, 205, 214, 218, 229, 232, 246, 247, 266, 266, 281, 328, 346, 349, 374, 395, 405, 415, 421, 426, 433, 490, 505, 577, 578, 594, 599, 636, 637, 642, 647, 664, 666, 667, 673, 676, 718, 724, 750, 763, 791, 796, 808, 812, 824, 858, 865, 884, 888, 890, 900, 914, 918, 947, 995, 1005, 1030, 1031, 1044, 1051, 1067, 1068, 1101, 1115, 1123, 1162, 1163, 1166, 1201, 1201, 1208, 1226, 1228, 1264, 1293, 1299, 1299, 1327, 1327, 1334, 1334, 1365, 1377, 1382, 1399, 1401, 1402, 1410, 1463, 1472, 1485, 1485, 1501, 1505, 1535, 1537, 1540, 1540, 1591, 1593, 1632, 1635, 1660, 1661, 2216, 2227, 3004, 3015, 3044, 3046, 3051, 3068, 3135, 3136, 3156, 3156, 3165, 3165, 3196, 3196, 3228, 3228, 3306, 3314, 3407, 3410], "q = (1/2, 0, 0)": [35, 40, 51, 53, 64, 70, 80, 81, 89, 91, 92, 100, 105, 107, 122, 126, 130, 137, 138, 143, 147, 148, 157, 171, 172, 183, 188, 199, 203, 203, 210, 226, 232, 245, 254, 267, 275, 279, 305, 342, 357, 370, 396, 402, 417, 418, 424, 436, 490, 507, 574, 580, 591, 600, 634, 636, 639, 652, 653, 665, 670, 673, 675, 716, 725, 752, 766, 793, 795, 806, 814, 820, 859, 866, 882, 883, 891, 896, 915, 917, 947, 995, 1004, 1030, 1031, 1044, 1053, 1066, 1067, 1101, 1114, 1123, 1162, 1162, 1165, 1200, 1202, 1208, 1228, 1230, 1264, 1290, 1299, 1299, 1327, 1329, 1333, 1334, 1368, 1376, 1377, 1397, 1402, 1404, 1412, 1466, 1471, 1485, 1486, 1500, 1504, 1535, 1537, 1568, 1574, 1590, 1591, 1627, 1628, 1657, 1664, 2207, 2207, 3005, 3015, 3043, 3046, 3050, 3070, 3135, 3135, 3155, 3156, 3165, 3165, 3195, 3196, 3228, 3228, 3311, 3328, 3402, 3403], "q = (1/2, 0, 1/2)": [35, 41, 49, 55, 58, 66, 78, 79, 89, 94, 104, 107, 109, 111, 111, 112, 128, 135, 139, 141, 147, 154, 158, 177, 180, 181, 189, 190, 197, 208, 212, 220, 232, 249, 255, 266, 274, 279, 306, 341, 356, 366, 396, 403, 415, 421, 424, 437, 492, 507, 576, 577, 590, 601, 634, 636, 640, 652, 658, 663, 666, 672, 672, 718, 722, 751, 770, 791, 796, 810, 814, 816, 859, 864, 883, 886, 892, 896, 915, 917, 947, 995, 1004, 1029, 1032, 1044, 1053, 1066, 1068, 1100, 1113, 1123, 1161, 1162, 1166, 1201, 1201, 1207, 1228, 1231, 1264, 1291, 1299, 1299, 1326, 1329, 1333, 1335, 1368, 1374, 1378, 1398, 1401, 1404, 1412, 1467, 1471, 1485, 1485, 1501, 1504, 1535, 1536, 1567, 1577, 1591, 1591, 1624, 1634, 1659, 1662, 2207, 2209, 3005, 3015, 3043, 3046, 3050, 3070, 3135, 3135, 3155, 3156, 3165, 3165, 3195, 3196, 3228, 3228, 3311, 3330, 3400, 3404], "q = (1/2, 1/2, 0)": [44, 49, 58, 63, 67, 68, 75, 79, 86, 87, 101, 101, 106, 109, 113, 115, 125, 130, 138, 139, 149, 150, 166, 166, 172, 178, 185, 192, 206, 216, 221, 233, 242, 246, 249, 258, 272, 278, 308, 343, 348, 368, 395, 404, 416, 422, 426, 434, 491, 505, 576, 577, 594, 598, 634, 636, 638, 652, 654, 663, 670, 672, 674, 720, 721, 758, 761, 791, 797, 811, 814, 818, 861, 863, 881, 886, 892, 895, 915, 917, 947, 994, 1004, 1029, 1032, 1044, 1053, 1066, 1067, 1100, 1113, 1125, 1162, 1162, 1165, 1201, 1201, 1208, 1227, 1231, 1264, 1290, 1299, 1299, 1327, 1329, 1334, 1334, 1368, 1376, 1378, 1397, 1402, 1404, 1412, 1466, 1471, 1484, 1487, 1500, 1504, 1536, 1536, 1568, 1574, 1590, 1591, 1627, 1628, 1657, 1664, 2205, 2209, 3005, 3015, 3043, 3046, 3050, 3070, 3135, 3135, 3155, 3155, 3164, 3165, 3195, 3196, 3228, 3228, 3312, 3327, 3402, 3403], "q = (1/2, 1/2, 1/2)": [46, 50, 52, 57, 66, 72, 76, 80, 83, 88, 92, 103, 110, 115, 116, 121, 122, 129, 134, 143, 147, 149, 162, 167, 173, 176, 187, 194, 201, 213, 215, 236, 239, 245, 252, 260, 274, 277, 308, 343, 348, 371, 396, 403, 419, 423, 425, 430, 492, 507, 576, 577, 590, 600, 633, 636, 640, 651, 657, 666, 666, 671, 674, 716, 725, 761, 761, 791, 796, 807, 813, 821, 861, 862, 884, 886, 890, 895, 915, 916, 947, 995, 1004, 1030, 1031, 1044, 1053, 1067, 1067, 1101, 1114, 1121, 1159, 1163, 1166, 1200, 1202, 1207, 1230, 1230, 1264, 1291, 1299, 1299, 1326, 1329, 1334, 1334, 1368, 1374, 1379, 1398, 1401, 1404, 1412, 1466, 1471, 1483, 1487, 1500, 1504, 1535, 1536, 1567, 1576, 1590, 1591, 1623, 1635, 1659, 1662, 2208, 2208, 3005, 3015, 3043, 3046, 3050, 3070, 3135, 3135, 3155, 3156, 3165, 3165, 3195, 3196, 3228, 3228, 3312, 3328, 3401, 3404]}, "dispersion_cm-1": {"(ζ, 0, 0)": {"ζ = 0": [0, 0, 0, 44, 48, 55, 70, 76, 78, 78, 85, 100, 107, 110, 121, 125, 127, "…", 3228, 3306, 3328, 3407, 3421], "ζ = 1/4*": [22, 44, 46, 52, 57, 62, 73, 78, 83, 84, 91, 98, 107, 109, 124, "…", 3228, 3308, 3328, 3403, 3413], "ζ = 1/2": [35, 40, 51, 53, 64, 70, 80, 81, 89, 91, 92, 100, 105, 107, 122, "…", 3229, 3311, 3328, 3402, 3403]}, "(0, ζ, 0)": {"ζ = 0": [0, 0, 0, 44, 48, 54, 70, 76, 78, 78, 85, 100, 107, 110, 122, 125, 126, "…", 3228, 3306, 3314, 3407, 3414], "ζ = 1/4*": [17, 24, 40, 43, 48, 54, 66, 77, 78, 82, 84, 93, 105, 112, 120, "…", 3228, 3306, 3314, 3407, 3412], "ζ = 1/2": [28, 36, 40, 44, 52, 65, 66, 74, 77, 82, 83, 91, 99, 112, 117, "…", 3228, 3306, 3314, 3407, 3410]}, "(0, 0, ζ)": {"ζ = 0": [0, 0, 0, 44, 49, 54, 70, 76, 78, 78, 86, 99, 107, 110, 120, 125, 128, "…", 3228, 3228, 3306, 3315, 3407, 3426], "ζ = 1/4*": [16, 20, 35, 50, 51, 60, 66, 70, 76, 81, 89, 98, 106, 108, 119, "…", 3229, 3305, 3315, 3406, 3420], "ζ = 1/2": [21, 33, 34, 44, 45, 55, 56, 61, 79, 86, 90, 99, 106, 114, 119, "…", 3229, 3305, 3315, 3407, 3413]}}, "density_of_states": {"bin_width_cm-1": 200, "percent_of_modes": [18, 10, 7, 10, 8, 9, 11, 10, 3, 0, 0, 1, 0, 0, 0, 9, 3, 1]}, "mean_frequency_cm-1": 1097, "mean_frequency_by_element_cm-1": {"N": 698, "H": 1690, "Mn": 183, "C": 870, "O": 440}, "debye_temperature_of_the_mean_frequency_K": 2104, "widest_gap_cm-1": 768, "branch_groups": [{"branches": 38, "range_cm-1": [0, 288], "kinetic_energy_percent": {"O": 38, "C": 34, "N": 13}}, {"branches": 1, "range_cm-1": [305, 332], "kinetic_energy_percent": {"O": 65, "C": 13, "N": 13}}, {"branches": 2, "range_cm-1": [340, 357], "kinetic_energy_percent": {"O": 46, "C": 30, "Mn": 12}}, {"branches": 1, "range_cm-1": [366, 375], "kinetic_energy_percent": {"C": 66, "H": 17, "O": 13}}, {"branches": 1, "range_cm-1": [395, 396], "kinetic_energy_percent": {"C": 54, "H": 31}}, {"branches": 1, "range_cm-1": [402, 406], "kinetic_energy_percent": {"C": 55, "H": 28}}, {"branches": 4, "range_cm-1": [414, 446], "kinetic_energy_percent": {"C": 54, "O": 21, "H": 18}}, {"branches": 1, "range_cm-1": [489, 493], "kinetic_energy_percent": {"C": 46, "N": 23, "H": 16, "O": 15}}, {"branches": 1, "range_cm-1": [504, 508], "kinetic_energy_percent": {"C": 53, "O": 20, "H": 14, "N": 12}}, {"branches": 2, "range_cm-1": [574, 581], "kinetic_energy_percent": {"C": 38, "O": 33, "H": 17, "N": 11}}, {"branches": 2, "range_cm-1": [589, 613], "kinetic_energy_percent": {"H": 74, "C": 12, "O": 11}}, {"branches": 9, "range_cm-1": [633, 676], "kinetic_energy_percent": {"C": 63, "H": 16, "O": 10, "N": 10}}, {"branches": 2, "range_cm-1": [714, 725], "kinetic_energy_percent": {"C": 61, "H": 16, "N": 15}}, {"branches": 2, "range_cm-1": [749, 770], "kinetic_energy_percent": {"H": 89}}, {"branches": 2, "range_cm-1": [789, 798], "kinetic_energy_percent": {"C": 61, "H": 25, "O": 11}}, {"branches": 3, "range_cm-1": [806, 824], "kinetic_energy_percent": {"C": 42, "H": 38, "O": 16}}, {"branches": 2, "range_cm-1": [858, 866], "kinetic_energy_percent": {"C": 53, "H": 39}}, {"branches": 4, "range_cm-1": [881, 900], "kinetic_energy_percent": {"H": 63, "C": 27}}, {"branches": 2, "range_cm-1": [913, 920], "kinetic_energy_percent": {"H": 70, "C": 28}}, {"branches": 1, "range_cm-1": [947, 948], "kinetic_energy_percent": {"H": 78, "C": 21}}, {"branches": 1, "range_cm-1": [994, 995], "kinetic_energy_percent": {"H": 73, "C": 27}}, {"branches": 1, "range_cm-1": [1004, 1005], "kinetic_energy_percent": {"H": 75, "C": 25}}, {"branches": 2, "range_cm-1": [1029, 1032], "kinetic_energy_percent": {"H": 74, "C": 26}}, {"branches": 1, "range_cm-1": [1044, 1044], "kinetic_energy_percent": {"C": 70, "H": 29}}, {"branches": 1, "range_cm-1": [1051, 1053], "kinetic_energy_percent": {"C": 79, "H": 19}}, {"branches": 2, "range_cm-1": [1066, 1069], "kinetic_energy_percent": {"C": 59, "H": 41}}, {"branches": 1, "range_cm-1": [1100, 1101], "kinetic_energy_percent": {"C": 62, "H": 33}}, {"branches": 1, "range_cm-1": [1113, 1115], "kinetic_energy_percent": {"C": 52, "H": 42}}, {"branches": 1, "range_cm-1": [1121, 1125], "kinetic_energy_percent": {"H": 69, "C": 23}}, {"branches": 3, "range_cm-1": [1159, 1168], "kinetic_energy_percent": {"C": 57, "H": 30}}, {"branches": 3, "range_cm-1": [1200, 1208], "kinetic_energy_percent": {"H": 40, "N": 33, "C": 26}}, {"branches": 2, "range_cm-1": [1226, 1231], "kinetic_energy_percent": {"H": 76, "C": 22}}, {"branches": 1, "range_cm-1": [1264, 1264], "kinetic_energy_percent": {"H": 78, "C": 21}}, {"branches": 3, "range_cm-1": [1290, 1300], "kinetic_energy_percent": {"N": 35, "O": 34, "H": 19, "C": 12}}, {"branches": 4, "range_cm-1": [1326, 1335], "kinetic_energy_percent": {"H": 70, "C": 26}}, {"branches": 6, "range_cm-1": [1365, 1404], "kinetic_energy_percent": {"C": 45, "H": 39, "O": 11}}, {"branches": 1, "range_cm-1": [1410, 1412], "kinetic_energy_percent": {"H": 78, "C": 21}}, {"branches": 2, "range_cm-1": [1463, 1472], "kinetic_energy_percent": {"H": 92}}, {"branches": 2, "range_cm-1": [1483, 1487], "kinetic_energy_percent": {"C": 49, "H": 43}}, {"branches": 2, "range_cm-1": [1500, 1506], "kinetic_energy_percent": {"H": 76, "C": 22}}, {"branches": 4, "range_cm-1": [1533, 1577], "kinetic_energy_percent": {"H": 64, "C": 28}}, {"branches": 2, "range_cm-1": [1590, 1594], "kinetic_energy_percent": {"C": 67, "N": 21, "H": 11}}, {"branches": 2, "range_cm-1": [1623, 1643], "kinetic_energy_percent": {"C": 62, "O": 22, "H": 15}}, {"branches": 2, "range_cm-1": [1657, 1666], "kinetic_energy_percent": {"C": 79, "H": 14}}, {"branches": 2, "range_cm-1": [2205, 2236], "kinetic_energy_percent": {"C": 71, "N": 20}}, {"branches": 1, "range_cm-1": [3004, 3005], "kinetic_energy_percent": {"H": 95}}, {"branches": 1, "range_cm-1": [3015, 3016], "kinetic_energy_percent": {"H": 95}}, {"branches": 3, "range_cm-1": [3043, 3052], "kinetic_energy_percent": {"H": 93}}, {"branches": 1, "range_cm-1": [3068, 3070], "kinetic_energy_percent": {"H": 91}}, {"branches": 2, "range_cm-1": [3135, 3136], "kinetic_energy_percent": {"H": 91}}, {"branches": 2, "range_cm-1": [3155, 3157], "kinetic_energy_percent": {"H": 91}}, {"branches": 2, "range_cm-1": [3164, 3168], "kinetic_energy_percent": {"H": 91}}, {"branches": 2, "range_cm-1": [3195, 3196], "kinetic_energy_percent": {"H": 91}}, {"branches": 2, "range_cm-1": [3228, 3229], "kinetic_energy_percent": {"H": 92}}, {"branches": 2, "range_cm-1": [3305, 3330], "kinetic_energy_percent": {"H": 95}}, {"branches": 2, "range_cm-1": [3399, 3435], "kinetic_energy_percent": {"H": 93}}], "zero_point_energy_meV_per_atom": 204.0, "vibrational_free_energy_meV_per_atom": {"50 K": 204, "100 K": 202, "200 K": 196, "298 K": 187, "600 K": 137, "1000 K": 34}, "vibrational_entropy_J_per_K_mol_atoms": {"50 K": 1.4, "100 K": 3.7, "200 K": 7.8, "298 K": 11.2, "600 K": 20.1, "1000 K": 29.2}, "isochoric_heat_capacity_J_per_K_mol_atoms": {"50 K": 2.3, "100 K": 4.5, "200 K": 7.4, "298 K": 9.9, "600 K": 15.7, "1000 K": 19.6}, "isochoric_specific_heat_at_298_K_J_per_g_K": 1.06, "mean_on_site_force_constant_N_per_m": {"N": 680, "H": 234, "Mn": 146, "C": 834, "O": 451}, "rms_displacement_along_one_axis_at_298_K_Å": null, "rms_displacement_along_one_axis_at_0_K_Å": null, "rms_displacement_by_axis_at_298_K_Å": null}, "structure": {"cell": {"a": 5.222, "b": 9.667, "c": 10.227, "alpha": 68.86, "beta": 75.5, "gamma": 80.28}, "sites": [["N", "2i", 0.2558, 0.7899, 0.0501], ["N", "2i", 0.2693, 0.688, 0.6907], ["H", "2i", 0.0507, 0.2663, 0.1595], ["H", "2i", 0.0948, 0.4008, 0.2322], ["H", "2i", 0.1928, 0.4109, 0.913], ["H", "2i", 0.1662, 0.5816, 0.5708], ["H", "2i", 0.2492, 0.0282, 0.1772], ["H", "2i", 0.2422, 0.0899, 0.4009], ["H", "2i", 0.2808, 0.5464, 0.9695], ["H", "2i", 0.439, 0.1237, 0.0326], ["H", "2i", 0.3859, 0.797, 0.8039], ["H", "2i", 0.5141, 0.6932, 0.3554], ["Mn", "1a", 0, 0, 0], ["C", "2i", 0.0423, 0.637, 0.8096], ["C", "2i", 0.1208, 0.5134, 0.9382], ["C", "2i", 0.1489, 0.1052, 0.67], ["C", "2i", 0.232, 0.6924, 0.1635], ["C", "2i", 0.3046, 0.6535, 0.5706], ["C", "2i", 0.3381, 0.19, 0.5385], ["C", "2i", 0.3682, 0.1631, 0.41], ["C", "2i", 0.4308, 0.7761, 0.7028], ["C", "2i", 0.499, 0.7146, 0.4538], ["O", "2i", 0.0541, 0.9326, 0.3469], ["O", "2i", 0.2242, 0.0757, 0.7864], ["O", "2i", 0.2073, 0.5936, 0.2771], ["O", "2i", 0.2569, 0.0953, 0.078]], "relaxed_in": "r²SCAN+rVV10", "starting_structure": "a measured one from the Crystallography Open Database"}, "ground_state": {"method": "r²SCAN+rVV10", "program": "dft", "energy_above_hull_meV_per_atom": 185, "magnetic_order": "ferromagnetic", "kind_of_order_is_decided_in_this_method": false}, "notes_on_the_results": {"notes": ["The mode of 21 cm⁻¹ at q = (0, 0, 1/2) is within the calculation's noise of zero, and so might be imaginary.", "The zone's boundary is listed only where a wave doubles the cell. The softest mode there has 33% of its kinetic energy on C, 30% on O, 19% on Mn and 13% on N.", "A mode at Γ or on the zone's boundary is too soft, beside the calculation's noise, to be sure of its frequency or that it's real, so the displacements are unsettled and may be far off, and the sums at 50 to 200 K are less sure than the rest.", "The forces are those of its calculated ferromagnetic order at 0 K.", "The remaining notes are on the crystal's structure and ground state.", "Its volume ends 7% smaller than in the measured structure from which it began. The calculation leaves out thermal and zero-point expansion.", "The magnetic order is undecided, since the lowest states are too close to rank with confidence."]}, "run_times": {"this_property": ["r²SCAN+rVV10 single point, 703 runs (spin-polarised): from 32 s (51 atoms, 128 k-points) to 10 min (102 atoms, 4×4×4 k-mesh) on 16 vCPUs, summing to 27 h.", "PBEsol+U single point (51 atoms, 24 k-points, spin-polarised): 10 s on 16 vCPUs (Intel Xeon).", "PBEsol+U relaxation, 3 runs (51 atoms, spin-polarised): from 18 s (20 k-points, 2 steps) to 63 s (24 k-points, 18 steps) on 16 vCPUs (Intel Xeon), summing to 2.3 min.", "PBEsol+U single point with band energies, 2 runs (51 atoms, 84 k-points, spin-polarised): 47 s (bands at 39 k-points) and 76 s (bands at 83 k-points) on 16 vCPUs (Intel Xeon).", "PBEsol+U DFPT permittivity and Born charges with their ground state (51 atoms, 54 k-points, further k-points of its own for the field's response, spin-polarised): 3.6 min on 16 vCPUs (AMD EPYC).", "phonopy, phonon spectrum and thermal properties from given force constants (51 atoms): 27 s on 4 vCPUs (AMD EPYC).", "phonopy, phonon density of states from given force constants (51 atoms): 10 s on 4 vCPUs (AMD EPYC).", "phonopy, phonon dispersion from given force constants (51 atoms): 3 s on 4 vCPUs (AMD EPYC).", "Together these used 433 vCPU-hours."]}}